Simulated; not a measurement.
{"formula": "VFe4Co", "space_group": "P4/mmm", "property": "plasma frequency and Fermi velocity", "method": {"name": "r²SCAN", "program": "The DFT code and BoltzTraP2 26.3.1", "known_error": "In our tests on 28 metals, its plasma frequencies missed the measured ones by 13% in the median and were mostly too high, most of all in the magnets Fe and FeSn, at 1.7 and 2.6 times the measured."}, "notes": ["BoltzTraP2 interpolated the bands from 676 irreducible k-points. The sums over the Fermi surface are at 300 K, without spin–orbit coupling. The plasma frequency is Drude's, unscreened. All electrons are taken to have one mean free path λ, which isn't calculated. Correlations that make electrons heavier are left out.", "These are the figures of the magnetic order that is given, and can change much with that order.", "The remaining notes are on the crystal's structure and ground state.", "r²SCAN puts the magnetic metals Cr, Fe and Co too low in energy beside many of their compounds, so one that has been made can seem unstable, most of all where that element is among its competing phases.", "r²SCAN can give a metal moments that are too large, or that the real one lacks, and can choose the wrong order."], "structure": {"cell": {"a": 2.882, "c": 8.56}, "sites": [["V", "1a", 0, 0, 0], ["Fe", "2g", 0, 0, 0.3382], ["Fe", "2h", 0.5, 0.5, 0.1693], ["Co", "1d", 0.5, 0.5, 0.5]], "relaxed_in": "r²SCAN", "starting_structure": "a calculated one from the Alexandria database"}, "values": {"plasma_frequency_eV": 4.48, "rms_fermi_velocity_1e5_m_per_s": 4.28, "resistivity_times_mean_free_path_1e-16_ohm_m2": 11.8, "lowest_plasma_frequency_eV": 4.26, "highest_plasma_frequency_eV": 4.89, "resistivity_times_mean_free_path_along_best_axis_1e-16_ohm_m2": 10.2, "resistivity_times_mean_free_path_along_worst_axis_1e-16_ohm_m2": 12.8, "spin_polarisation_of_current_percent": 38}, "ground_state": {"method": "r²SCAN", "program": "dft", "energy_above_hull_meV_per_atom": 20, "magnetic_order": "ferrimagnetic"}, "notes_on_the_results": {"notes": ["The plasma frequency is 4.26 eV in the ab plane and 4.89 along c, with a root mean square of 4.48.", "The resistivity times λ is 12.8 × 10⁻¹⁶ Ω m² in the ab plane and 10.2 along c, with a harmonic mean of 11.8.", "The mean plasma frequency is 3.72 eV for the majority spin and 2.50 eV for the minority spin, which add in squares. In these sums the two spins have 0.20 and 0.30 states per eV and atom, with root-mean-square velocities of 5.62 and 3.08 × 10⁵ m/s. With one relaxation time, the current's spin polarisation is 38%, in favour of the majority spin."]}, "run_times": {"this_property": ["r²SCAN single point with band energies (6 atoms, 1,152 k-points, bands at 112 k-points, spin-polarised): 34 s on 4 vCPUs (AMD EPYC).", "r²SCAN single point with band energies, 5 runs (6 atoms, 1,152 k-points, spin-polarised): from 15 s to 17 s (both of those: bands at 338 k-points) on 16 vCPUs (AMD EPYC), summing to 80 s.", "BoltzTraP2, band interpolation and Boltzmann transport, 3 runs (6 atoms, 13 bands): from 10 s (112 irreducible k-points) to 15 s (676 irreducible k-points) on 4 vCPUs (Intel Xeon), summing to 37 s.", "Together these used 26 vCPU-minutes."]}}